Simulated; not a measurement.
{"formula": "Ba3SrZn2W2O12", "space_group": "R3m", "property": "Seebeck coefficient against doping and temperature", "of": {"carriers": "electrons"}, "method": {"name": "Boltzmann equation at a constant relaxation time, on r²SCAN's bands with spin–orbit coupling", "program": "The DFT code and BoltzTraP2 26.3.1", "known_error": "In our only tests with gaps over 1 eV in r²SCAN, on three oxides and TiCoSb, whose gaps reach 2.2 eV, it fell short of all 14 measured coefficients, typically by a third. Our checks add no k-points between the lines that a note describes, so a value can occasionally be off by several times what they show, above all where many bands cross near an edge, as in a supercell."}, "notes": ["Each mass is that of one parabolic band with as many electrons and the same conductivity or Seebeck coefficient.", "The values without an axis are for grains of all orientations side by side.", "While one sign of carrier conducts, the coefficient depends on how the relaxation time changes with energy, and not on its length. The second set of values has scattering in proportion to the density of states, which in doped crystals missed measurements by more, nearly always falling short, and sometimes had the wrong sign.", "Doping only moves the Fermi level in the static crystal's bands, which is crude at 10²¹ per cm³. Phonon drag and polarons are left out, and whether the crystal can be so doped or so heated isn't calculated.", "The remaining notes are on the crystal's structure and ground state.", "In a wide-gap oxide of Ti, V, Nb, Ta, Mo or W, the gap in r²SCAN is typically 0 to 15% below the measured edge of absorption, by our tests."], "caution": "Some of these results are doubtful; see the notes after them.", "structure": {"cell": {"a": 5.716, "c": 27.984}, "sites": [["Ba", "3a", 0, 0, 0], ["Ba", "3a", 0, 0, 0.2499], ["Ba", "3a", 0, 0, 0.4997], ["Sr", "3a", 0, 0, 0.7498], ["Zn", "3a", 0, 0, 0.1246], ["Zn", "3a", 0, 0, 0.6251], ["W", "3a", 0, 0, 0.3756], ["W", "3a", 0, 0, 0.8739], ["O", "9b", 0.1576, 0.8424, 0.8339], ["O", "9b", 0.1599, 0.8401, 0.3362], ["O", "9b", 0.1745, 0.8255, 0.0816], ["O", "9b", 0.1748, 0.8252, 0.5806]], "relaxed_in": "r²SCAN", "starting_structure": "a calculated one from the Materials Project"}, "values": {"net_doping_per_cm3": [1e+18, 1e+19, 1e+20, 1e+21], "seebeck_coefficient_microvolt_per_K": {"300 K": [-675, -477, -282, -109], "600 K": [-754, -556, -358, -166], "900 K": [-795, -596, -398, -202]}, "seebeck_coefficient_with_scattering_by_density_of_states_microvolt_per_K": {"300 K": [-621, -423, -229, -63], "600 K": [-701, -503, -306, -114], "900 K": [-749, -550, -352, -157]}, "seebeck_coefficient_by_axis_microvolt_per_K": {"a": {"300 K": [-674, -476, -281, -108], "600 K": [-753, -555, -357, -165], "900 K": [-794, -596, -398, -202]}, "c": {"300 K": [-676, -478, -283, -112], "600 K": [-757, -558, -361, -169], "900 K": [-796, -597, -399, -203]}}, "conductivity_over_relaxation_time_1e18_per_ohm_m_s": {"300 K": [0.015, 0.15, 1.5, 13], "600 K": [0.011, 0.11, 1.1, 9.7], "900 K": [0.0079, 0.079, 0.78, 7.0]}, "conductivity_over_relaxation_time_by_axis_1e18_per_ohm_m_s": {"a": {"300 K": [0.015, 0.15, 1.5, 13], "600 K": [0.011, 0.11, 1.1, 9.5], "900 K": [0.0078, 0.077, 0.77, 6.9]}, "c": {"300 K": [0.015, 0.15, 1.5, 13], "600 K": [0.011, 0.11, 1.1, 9.9], "900 K": [0.0081, 0.081, 0.8, 7.2]}}, "fermi_level_above_the_conduction_band_bottom_eV": {"300 K": [-0.14, -0.08, -0.02, 0.07], "600 K": [-0.34, -0.22, -0.1, 0.03], "900 K": [-0.57, -0.39, -0.21, -0.02]}, "conductivity_mass_in_electron_masses": {"300 K": [1.9, 1.9, 1.9, 2.1], "600 K": [2.5, 2.5, 2.6, 2.9], "900 K": [3.6, 3.6, 3.6, 4.0]}, "seebeck_mass_in_electron_masses": {"300 K": [4.1, 4.1, 4.1, 4.0], "600 K": [3.8, 3.8, 3.7, 3.5], "900 K": [3.4, 3.4, 3.4, 3.3]}, "highest_power_factor_over_relaxation_time_1e10_W_per_m_K2_s": {"300 K": 17, "600 K": 27, "900 K": 29}, "doping_at_that_power_factor_per_cm3": {"300 K": 5e+20, "600 K": 8e+20, "900 K": 1e+21}, "seebeck_coefficient_at_that_power_factor_microvolt_per_K": {"300 K": -151, "600 K": -182, "900 K": -202}, "gap_of_these_bands_eV": 3.31}, "ground_state": {"method": "r²SCAN", "program": "dft", "energy_above_hull_meV_per_atom": 6, "magnetic_order": "none"}, "notes_on_the_results": {"notes": ["The bands have a gap of 3.31 eV, against a gap of 3.40 eV without spin–orbit coupling.", "Within 0.3 eV of their bottom, the conduction bands have minima at the zone-boundary point k = (0, 0.5, 1) (3 valleys), at Γ (one valley, 0.20 eV higher), at a point near k = (0.18, 0.18, 1.5) (6 valleys, in one spin–orbit branch, 0.21 eV higher), at the zone-boundary point k = (0.5, 0, 0.5) (3 valleys, 0.21 eV higher) and further off at other points. Here k is in the reciprocal axes of the conventional cell. Valleys with a barrier of under 15 meV between them count as one. Where the coupling parts the spins, a valley that is named for a point may lie beside it. Where two bands cross, the interpolation can make the crossing look like a valley.", "The sums count the calculated bands' states within 1.2 eV of the band edges, with BoltzTraP2's limit on the Fermi function's argument (fd._FD_XMAX) set to 60. For the second set, our script finds the mean squared velocity at each energy in bins of 0.005 meV, on up to eight randomly shifted k-meshes.", "BoltzTraP2 interpolated the bands from 328 k-points that symmetry leaves distinct, and misses further points near the edges by about 1 meV. The crystal's lattice planes lie up to 9.3 Å apart, so each k-point near a band edge was put on a line of 16 across the zone, at right angles to those planes. As a check, the sums were repeated with lines of half as many, and with a Fourier series that is smoother from one line to the next, each time with other random shifts. That changes the given tables of Seebeck coefficients and conductivities by 1% or less, with a coefficient's size taken as at least 86 μV/K and at most 500.", "The highest power factor is sought among the dopings of 10¹⁷ to 10²¹ per cm³ that give the coefficient the carriers' own sign, and leave the Fermi level within 0.5 eV of the gap. At 900 K it is still rising at one of those limits."]}, "run_times": {"this_property": ["r²SCAN+SOC single point with band energies, 2 runs (20 atoms, 32 k-points): 29 s (bands at 28 k-points) and 1.7 min (bands at 140 k-points) on 16 vCPUs (AMD EPYC).", "r²SCAN+SOC single point with band energies (20 atoms, 32 k-points, bands at 194 k-points): 2.2 min on 16 vCPUs (Intel Xeon).", "BoltzTraP2, band interpolation and Boltzmann transport, 3 runs (20 atoms, 36 bands): from 25 s to 75 s (both of those: 328 irreducible k-points) on 4 vCPUs, summing to 2.7 min.", "BoltzTraP2, band interpolation and search for valleys (20 atoms, 36 bands, 140 irreducible k-points): 3 s on 4 vCPUs (Intel Xeon).", "Together these used 82 vCPU-minutes."]}}